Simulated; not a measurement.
{"formula": "CaRuBN", "space_group": "P4/nmm", "property": "plasma frequency and Fermi velocity", "method": {"name": "r²SCAN", "program": "The DFT code and BoltzTraP2 26.3.1", "known_error": "In our tests on 28 metals, its plasma frequencies missed the measured ones by 13% in the median and were mostly too high, most of all in the magnets Fe and FeSn, at 1.7 and 2.6 times the measured."}, "notes": ["BoltzTraP2 interpolated the bands from 192 irreducible k-points. The sums over the Fermi surface are at 300 K, without spin–orbit coupling. The plasma frequency is Drude's, unscreened. All electrons are taken to have one mean free path λ, which isn't calculated. Correlations that make electrons heavier are left out.", "These are the figures of the magnetic order that is given, and can change much with that order.", "The remaining notes are on the crystal's structure and ground state.", "r²SCAN can give a metal moments that are too large, or that the real one lacks, and can choose the wrong order."], "caution": "The crystal's structure or ground state is in some doubt; see the notes after the results.", "structure": {"origin_choice": 2, "cell": {"a": 3.59, "c": 8.04}, "sites": [["Ca", "2c", 0.25, 0.25, 0.3483], ["Ru", "2a", 0.75, 0.25, 0], ["B", "2c", 0.25, 0.25, 0.819], ["N", "2c", 0.25, 0.25, 0.6483]], "relaxed_in": "r²SCAN", "starting_structure": "a calculated one from the Alexandria database"}, "values": {"plasma_frequency_eV": 5.16, "rms_fermi_velocity_1e5_m_per_s": 5.81, "resistivity_times_mean_free_path_1e-16_ohm_m2": 11.5, "lowest_plasma_frequency_eV": 1.03, "highest_plasma_frequency_eV": 6.28, "resistivity_times_mean_free_path_along_best_axis_1e-16_ohm_m2": 7.82, "resistivity_times_mean_free_path_along_worst_axis_1e-16_ohm_m2": 239, "spin_polarisation_of_current_percent": 14}, "ground_state": {"method": "r²SCAN", "program": "dft", "energy_above_hull_meV_per_atom": 102, "magnetic_order": "ferromagnetic", "kind_of_order_is_decided_in_this_method": false}, "notes_on_the_results": {"notes": ["The plasma frequency is 6.28 eV in the ab plane and 1.03 along c, with a root mean square of 5.16.", "The resistivity times λ is 7.82 × 10⁻¹⁶ Ω m² in the ab plane and 239 along c, with a harmonic mean of 11.5.", "The mean plasma frequency is 3.90 eV for the majority spin and 3.38 eV for the minority spin, which add in squares. In these sums the two spins have 0.20 and 0.19 states per eV and atom, with root-mean-square velocities of 6.20 and 5.40 × 10⁵ m/s. With one relaxation time, the current's spin polarisation is 14%, in favour of the majority spin.", "The remaining notes are on the crystal's structure and ground state.", "The magnetic order is undecided, since the lowest states are too close to rank with confidence.", "The ground state leaves out spin–orbit coupling, which is strong on Ru, and can change or remove the moments, and with them the order and any gap."]}, "run_times": {"this_property": ["r²SCAN single point with band energies, 3 runs (8 atoms, 800 k-points, spin-polarised): from 7 s (bands at 75 k-points) to 14 s (bands at 320 k-points) on 16 vCPUs, summing to 35 s.", "BoltzTraP2, band interpolation and Boltzmann transport, 2 runs (8 atoms, 9 bands): 9 s (75 irreducible k-points) and 9 s (192 irreducible k-points) on 4 vCPUs (Intel Xeon).", "Together these used 11 vCPU-minutes."]}}